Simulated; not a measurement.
{"formula": "LaRu2Ga3", "space_group": "Cmcm", "property": "orbital make-up of the electronic states", "method": {"name": "r²SCAN, with Löwdin's projections of the states", "program": "our DFT code", "known_error": "In our tests on 61 crystals, our DFT code and VASP agreed within 0.05 eV on a centre and 1 point on a share nine times in ten, but another choice of orbitals often changes a share by 10 to 60% of itself, and typically moves a centre by 0.1 eV, or by 0.3 for an early metal's d and 0.7 for a metal's p."}, "notes": ["Our DFT code projects the states on free atoms' orbitals, made orthogonal by Löwdin's method, and our own script averages over energy, so counts and shares are approximate.", "A shell's centre is the mean energy of the middle 80% of its filled states, over all its element's atoms, and its marks are the means around their 10% and 90% points. Its count includes its share of the bonds, so a formally empty shell has one too.", "Energies are from the Fermi level, and states are counted down to −12 eV, or −17 for La 5d, Ga 4s and Ga 4p. A shell may have gaps between its marks, so its centre is a mean and needn't be a level. Weight in a distant band can pull a mark far out, and the centre too.", "Densities of states are of both spins, and are converged to about 5%, except beside narrow peaks and in dips. Those at the Fermi level are averaged over about 0.1 eV, so beside a steep edge they take in its tail.", "The rest of the states lies in shells that aren't named, such as most elements' outer s, or in no orbital, as between the atoms. Most metals' empty p shells aren't projected on, so their neighbours' counts and shares take in part of that weight.", "The d shell of La is wide enough to take in part of the neighbours' states, so its weight in the filled states and at the Fermi level can be too high.", "The f shell of La is empty in the free atom, so its count is mixed in from other states, and its weight in the filled states and at the Fermi level depends much on the projection."], "structure": {"cell": {"a": 9.804, "b": 7.77, "c": 5.768}, "sites": [["La", "4c", 0, 0.1583, 0.25], ["Ru", "8e", 0.2938, 0, 0], ["Ga", "4c", 0, 0.5505, 0.25], ["Ga", "8g", 0.1852, 0.7807, 0.25]], "relaxed_in": "r²SCAN", "starting_structure": "a calculated one from the Alexandria database"}, "values": {"filled_shells": {"La 5d": {"electrons_per_atom": 2.0, "centre_eV": -2.24, "lower_mark_eV": -6.7, "upper_mark_eV": -0.3}, "La 4f": {"electrons_per_atom": 0.2, "centre_eV": -1.54, "lower_mark_eV": -4.6, "upper_mark_eV": -0.2}, "Ru 4d": {"electrons_per_atom": 7.4, "centre_eV": -2.05, "lower_mark_eV": -4.4, "upper_mark_eV": -0.5}, "Ga 4s": {"electrons_per_atom": 1.0, "centre_eV": -6.83, "lower_mark_eV": -9.0, "upper_mark_eV": -3.4}, "Ga 4p": {"electrons_per_atom": 2.0, "centre_eV": -3.08, "lower_mark_eV": -7.1, "upper_mark_eV": -0.8}}, "states_at_the_fermi_level_per_eV_per_atom": 0.54, "mean_states_per_eV_per_atom_in_ranges_from_the_fermi_level": {"−1.5 to 0 eV": 0.88, "−0.3 to 0 eV": 0.68, "0 to 0.3 eV": 0.49, "0 to 1.5 eV": 0.48}, "shares_at_the_fermi_level_percent": {"Ru 4d": 57, "Ga 4p": 19, "La 5d": 15, "La 4f": 2, "Ga 4s": 2, "the rest": 4}, "states_at_the_fermi_level_per_eV_per_atom_of_its_element": {"La 5d": 0.49, "La 4f": 0.071, "Ru 4d": 0.91, "Ga 4s": 0.02, "Ga 4p": 0.21}}, "ground_state": {"method": "r²SCAN", "program": "our DFT code", "energy_above_hull_meV_per_atom": 0, "magnetic_order": "none"}, "notes_on_the_results": {"notes": ["Within 1.5 eV of the Fermi level the density of states, per eV and atom and averaged over about 0.1 eV, is highest (1.22) at −1.25 eV. It stays above half of that from −2.48 to −0.08 eV, which reaches beyond those 1.5 eV. Within 1.5 eV of the Fermi level it is lowest (0.40) at +1.05 eV."]}, "run_times": {"this_property": ["Our DFT code, r²SCAN single point with density of states (12 atoms, 6×6×6 k-mesh, 1,452-point k-mesh for the density of states): 39 s on 16 vCPUs (AMD EPYC)."]}}